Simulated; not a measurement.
{"formula": "NH4Zn(HPO4)(H2PO4)", "space_group": "P2_1/c", "property": "band gap", "method": {"name": "HSE06, without phonons or spin–orbit coupling, but for the values that name the coupling", "program": "dft"}, "notes": ["HSE06's band edges were sought on its k-mesh, at points where the ground state's bands lie at or near their edges, and where its own levels pointed to a narrower gap. So a place that symmetry doesn't fix is usually taken from those bands, and is only rough.", "Coordinates of k are in the reciprocal axes of the conventional cell."], "values": {"band_gap_eV": 6.7, "gap_type": "indirect", "valence_top_at": "near k = (0.14, 0.01, −0.44)", "conduction_bottom_at": "Γ", "least_direct_gap_eV": 6.73, "least_direct_gap_at": "Γ", "band_gap_with_spin_orbit_eV": 6.7}, "structure": {"cell": {"a": 7.528, "b": 13.106, "c": 8.737, "beta": 121.97}, "sites": [["N", "4e", 0.1763, 0.2482, 0.0472], ["H", "4e", -0.0083, 0.1243, 0.2153], ["H", "4e", 0.0665, 0.1967, 0.9589], ["H", "4e", 0.1048, 0.1909, 0.5667], ["H", "4e", 0.2672, 0.2265, 0.4996], ["H", "4e", 0.2525, 0.5986, 0.6882], ["H", "4e", 0.2727, 0.2146, 0.1701], ["H", "4e", 0.4319, 0.6631, 0.042], ["Zn", "4e", 0.3571, 0.5019, 0.2424], ["P", "4e", 0.1077, 0.5344, 0.8334], ["P", "4e", 0.3924, 0.6704, 0.505], ["O", "4e", 0.0972, 0.0637, 0.684], ["O", "4e", 0.1246, 0.0816, 0.3095], ["O", "4e", 0.1133, 0.5943, 0.6811], ["O", "4e", 0.1621, 0.6951, 0.3931], ["O", "4e", 0.301, 0.563, 0.0157], ["O", "4e", 0.4484, 0.6126, 0.6806], ["O", "4e", 0.4816, 0.612, 0.4096], ["O", "4e", 0.5208, 0.7256, 0.0674]], "relaxed_in": "r²SCAN+rVV10", "starting_structure": "a measured one from the Crystallography Open Database"}, "ground_state": {"method": "r²SCAN+rVV10", "program": "dft", "energy_above_hull_meV_per_atom": 3, "band_gap_eV": 5.29, "magnetic_order": "none"}, "notes_on_the_results": {"notes": ["Spin–orbit coupling doesn't change the gap in r²SCAN on this structure, and so is taken not to change HSE06's.", "The remaining notes are on the crystal's structure and ground state.", "Its volume ends 7% smaller and its cell's c ends 6% shorter than in the measured structure from which it began. The calculation leaves out thermal and zero-point expansion."], "on_the_method": {"known_error": "In our tests on 19 crystals other than halides to which it gave over 6 eV, HSE06 missed the measured gap, mostly an edge of absorption, by 0.65 eV on average, and was usually too narrow."}}, "run_times": {"this_property": ["HSE06 single point with band energies (76 atoms, 10 k-points, bands at 7 k-points): 44 s on 32 vCPUs (AMD EPYC).", "r²SCAN single point, 2 runs (76 atoms): 12 s (20 k-points) and 22 s (60 k-points) on 16 vCPUs (AMD EPYC).", "r²SCAN single point with band energies, 2 runs (76 atoms, 20 k-points): 18 s (bands at 22 k-points) and 35 s (bands at 69 k-points) on 16 vCPUs (AMD EPYC).", "r²SCAN+SOC single point with band energies (76 atoms, 20 k-points, with a search for the band edges over many further k-points): 76 s on 16 vCPUs (AMD EPYC).", "Together these used 67 vCPU-minutes.", "Of these, the runs added for a study of the band edges with spin–orbit coupling (methods run: r²SCAN, r²SCAN+SOC) used 43 vCPU-minutes.", "A calculation may also rest on runs that weren't added for it."]}}